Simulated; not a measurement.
{"step": "AlH(Me-amd)* → Al(Me-amd)* + H*", "abbreviations": {"Me-amd": "N,N'-dimethylacetamidinate, C4H9N2"}, "face": "Ni₂Al₃(10-11)", "about": "Part of a network of reactions for the thermal atomic layer deposition of Ni2Al3 on itself. The slab was cut from the crystal at rev-vdW-DF2's lattice (a = 4.023, c = 4.895 Å), and is 8.5 Å thick, with its lowest 56% of atoms held and Al outermost. In rev-vdW-DF2 it had the lowest surface energy of 27 endings of 9 low-index faces that aren't polar, each in its smallest cell, at chemical potentials midway between those of the film's equilibria with its two neighbouring solids. In rev-vdW-DF2's tests of this slab with Cl, CO and an adatom, a finer k-mesh than the energies' moved an energy of adsorption by up to 0.01 eV (0.9%), a wider cell (where the site was the same) by 0.01 eV (0.9%), and more held layers by 0.04 eV (2.9%), where the percentages are of those energies' mean size.", "method": "Plane-wave PAW DFT in our DFT code. rev-vdW-DF2 made the structures and vibrations, from starts that learned potentials proposed, and r²SCAN+rVV10, optB88-vdW and RPBE are single points on those structures. optB88-vdW is close kin to rev-vdW-DF2, so their agreement shows little, and RPBE has no dispersion, so it binds large fragments too weakly. A star marks what is adsorbed. Each fragment is alone in its cell on a clean face, where a film that grows is crowded and rough. Energies are electronic, with no zero-point energy unless they say so. The slab is Al60Ni30, with its lowest 50 atoms held, in a cell of 1.21 nm² by 27.5 Å, with a dipole correction. Its k-mesh is 2×2 shifted for structures and 3×3 for energies, which are extrapolated from a Gaussian smearing of 0.2 eV. Each energy had a search for lower electronic states. rev-vdW-DF2's also tested for a magnet, and the other methods have spin only where it found one. Wavenumbers are with the slab held still, so by the reduced mass the stretch of a bond to one of its atoms is too low, by up to about half where that atom is much the lighter. Reactants and products are each at their lowest found, and apart, from runs that aren't among those timed here. Atoms count as bonded within 1.22 times the sum of their covalent radii plus 0.1 Å, and hollows of different stacking aren't told apart.", "search": "The learned potential PET-MAD began 18 scans and 40 guesses with the bonds half made, and refined the lowest, which it also tried at 24 other places. Another learned potential climbed from 32 copies of the lowest tops. DFT tried 4 of the lowest paths, and a lower one may exist. Moves between sites and conformers are taken to be faster than the step. One calculator jumped between all these structures, which is the likely cause of any warning on its trajectory's energy.", "known_errors": ["Against 15 barriers of small molecules on Ru, Rh, Ir and NiAl, derived from measurements (three are those of functionals that match molecular beams, one of them RPBE), the mean absolute error was 0.41 eV (46% of the mean size) in rev-vdW-DF2, 0.50 (55%) in r²SCAN+rVV10, 0.35 (39%) in optB88-vdW and 0.16 (18%) in RPBE. On average rev-vdW-DF2 put the 7 from the gas 0.56 eV (77%) too low, the 5 splittings on the surface 0.29 eV (31%) too low and the 3 recombinations 0.28 eV (22%) too high. In rev-vdW-DF2, 29 differences between them of over 0.2 eV (0.87 on average) were 58% off, and 86% had the right sign. So rev-vdW-DF2 missed our pass mark (0.2 eV and 25%, with differences under 50% off and 85% right in sign). RPBE met it. Trends between faces are barely tested. No measured case had a halogen, a precursor or a large ligand, or was on Mo or a silicide.", "In all 26 whole reactions that were checked against tabulated enthalpies (of metal halides, carbonyls and RuO₄), all four methods put the way from the gaseous precursor to the film too far uphill, by a mean 1.6 to 1.9 eV a molecule (47% to 57% of the mean size). Their spread doesn't show this error, and how it's shared among the steps is unknown.", "A random 162 steps were searched again on PET-MAD alone, about three times as hard and from another seed. In rev-vdW-DF2 its top was over 0.1 eV lower (about 14% of a typical barrier) in 24, and that much higher in 11. Only 10 of the lower ones were converged saddles that lead to the products, and those were at most 0.5 eV lower.", "As a test of the program alone, VASP made r²SCAN+rVV10 single points on the same structures for 1099 steps of smaller fragments without spin. Its barriers differed from our DFT code's by a mean 0.004 eV (0.6% of their mean size), and by at most 0.03."], "outcome": "The top is a saddle that was converged on DFT's forces, with a negative curvature along its mode. DFT relaxations from its two sides gave the structures before and after it. Those could stop at 0.05 eV/Å, so either may be a shelf and no true minimum.", "top_above_the_reactants_eV": {"rev-vdW-DF2": 1.03, "r²SCAN+rVV10": 1.07, "optB88-vdW": 1.1, "RPBE": 1.24, "range": "0.21 eV, 19% of their mean size (0.07 eV without RPBE)"}, "reaction_energy_eV": {"rev-vdW-DF2": 0.17, "r²SCAN+rVV10": 0.14, "optB88-vdW": 0.2, "RPBE": 0.33, "range": "0.19 eV, 90% of their mean size (0.06 eV without RPBE)", "signs": "agree"}, "rates": {"about": "By transition-state theory, at kT/h over the highest in free energy of the top and the two sides, with no tunnelling, diffusion or count of equivalent paths. Where two fragments meet, a constant is per site, and is to be multiplied by both coverages. The adsorbate's atoms vibrate harmonically on a rigid slab, with imaginary modes and those under 50 cm⁻¹ raised to that, which understates the entropy of what is loosely bound.", "°C": [200, 300, 400], "forward": {"rev-vdW-DF2_zero_point_change_to_the_top_eV": -0.06, "rev-vdW-DF2_prefactor_over_the_top_at_300_°C_per_s": "6.4e+12", "log10_rate_constant_per_s": {"rev-vdW-DF2": [2.5, 4.3, 5.6], "r²SCAN+rVV10": [2.0, 3.9, 5.3], "optB88-vdW": [1.7, 3.7, 5.1], "RPBE": [0.2, 2.4, 4.0], "range": [2.3, 1.9, 1.6], "range_without_RPBE": [0.8, 0.6, 0.5]}}, "backward": {"rev-vdW-DF2_zero_point_change_to_the_top_eV": -0.04, "rev-vdW-DF2_prefactor_over_the_top_at_300_°C_per_s": "8.0e+12", "log10_rate_constant_per_s": {"rev-vdW-DF2": [4.1, 5.7, 6.8], "r²SCAN+rVV10": [3.4, 5.1, 6.3], "optB88-vdW": [3.7, 5.3, 6.5], "RPBE": [3.5, 5.2, 6.4], "range": [0.7, 0.6, 0.5], "range_without_RPBE": [0.7, 0.6, 0.5]}}}, "in_rev-vdW-DF2": {"apart": {"AlH(Me-amd)*": "Al to 3 Al; N to 1 Al (×2); C to 1 Al", "Al(Me-amd)*": "Al to 4 Al; N to 1 Al; C to 1 Al; N to 2 Al", "H*": "H to 1 Al"}, "along_the_path": {"before": {"eV_against_the_top_on_the_structures_mesh": -0.49, "parting_Al1–H17_Å": 1.75, "bonded": "Al to 4 Al and 1 Ni; N to 2 Al; C to 1 Al; N to 1 Al; H to 1 Al"}, "top": {"eV_against_the_top_on_the_structures_mesh": 0.0, "parting_Al1–H17_Å": 2.72, "bonded": "Al to 4 Al and 1 Ni; N to 2 Al; C to 1 Al; N to 1 Al; H to 1 Al"}, "after": {"eV_against_the_top_on_the_structures_mesh": -0.45, "parting_Al1–H17_Å": 3.65, "bonded": "Al to 4 Al; N to 2 Al; C to 1 Al; N to 1 Al; H to 1 Al"}}, "at_the_top": {"bonds_to_the_slab_Å": {"Al1–Al(s)": [2.71, 2.71, 2.74, 2.76], "Al1–Ni(s)": [2.92], "N6–Al(s)": [2.01, 2.01], "C7–Al(s)": [2.13], "N12–Al(s)": [2.01], "H17–Al(s)": [1.67]}, "own_bonds_Å": {"C2–N6": 1.49, "N6–C7": 1.5, "C7–C8": 1.53, "Al1–N12": 2.02, "C7–N12": 1.53, "N12–C13": 1.48}, "bader_charge_e": -2.56, "bader_charges_e": {"Al1": 0.6, "C2": 0.27, "N6": -1.5, "C7": -0.03, "C8": 0.01, "N12": -1.49, "C13": 0.29}, "work_function_eV": {"clean": 3.87, "with_it": 3.49}, "d_band_centre_of_the_bonded_atoms_when_clean_eV": -2.17, "largest_move_of_a_slab_atom_Å": 0.37, "wavenumbers_cm-1": "473i 115 135 144 168 173 199 218 241 257 279 293 300 323 352 361 415 497 512 544 639 733 800 959 1002 1023 1054 1071 1091 1095 1133 1159 1350 1379 1393 1415 1423 1429 1437 1449 1459 1499 2884 2894 2911 2959 2964 2973 2985 2991 3004", "structure_Å": "Al1 0.00 0.00 1.77; C2 3.13 -1.07 2.56; H3 2.25 -0.92 3.21; H4 4.04 -0.91 3.15; H5 3.13 -2.12 2.22; N6 3.08 -0.17 1.37; C7 2.85 1.28 1.69; C8 3.68 1.70 2.91; H9 3.37 1.22 3.85; H10 4.73 1.44 2.72; H11 3.64 2.79 3.06; N12 1.35 1.50 1.88; C13 1.00 2.52 2.89; H14 1.47 3.50 2.66; H15 -0.09 2.68 2.87; H16 1.29 2.22 3.91; H17 -2.57 0.88 1.73; Ni(s) -0.06 0.02 -1.15; Al(s) 0.74 1.97 0.03; Al(s) -1.14 -1.83 0.13; Al(s) 1.87 -0.91 -0.05; Al(s) -1.89 1.17 0.22; Al(s) 4.56 -0.39 0.05; Al(s) 3.62 2.35 0.03"}}, "run_times": ["a search for a fragment's poses with the learned potential PET-MAD (107 atoms): 653 s on 16 vCPUs (AMD EPYC).", "a search for a step's saddles with the learned potential PET-MAD (107 atoms): 1,248 s on 16 vCPUs (AMD EPYC).", "rev-vdW-DF2 search for a saddle and its ends in our DFT code, with the learned potential PET-MAD choosing the steps, 2 runs (107 atoms): 643 to 1,115 s each on 16 vCPUs (Intel Xeon).", "rev-vdW-DF2 relaxation of a slab in our DFT code (90 atoms): 31 s on 16 vCPUs (AMD EPYC).", "rev-vdW-DF2 single point on a slab in our DFT code, with a search for lower electronic states, 3 runs (90 to 107 atoms): 22 to 587 s each on 16 vCPUs (AMD EPYC, Intel Xeon).", "r²SCAN+rVV10 single point on a slab in our DFT code, with a search for lower electronic states, 2 runs (90 to 107 atoms): 209 to 456 s each on 16 vCPUs (Intel Xeon).", "optB88-vdW single point on a slab in our DFT code, with a search for lower electronic states, 2 runs (90 to 107 atoms): 56 to 123 s each on 16 vCPUs (AMD EPYC, Intel Xeon).", "RPBE single point on a slab in our DFT code, with a search for lower electronic states, 2 runs (90 to 107 atoms): 72 to 205 s each on 16 vCPUs (Intel Xeon).", "searches for saddles and their ends with a learned potential, and not DFT (107 atoms): 29 s on one shared H100.", "rev-vdW-DF2 force constants of an adsorbate by finite differences in our DFT code, 3 runs (107 atoms): 474 to 815 s each on 16 vCPUs (AMD EPYC, Intel Xeon)."]}